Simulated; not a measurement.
{"molecule": "SiMe3(Me-amd)", "what": "The cross section and rate for the ionisation of (N,N'-dimethylacetamidinato)trimethylsilane by electrons, with its polarisability, in the gas", "formula": "C7H18N2Si", "ligands": {"Me": "methyl", "Me-amd": "N,N'-dimethylacetamidinato"}, "about": "Each species is calculated as one molecule in vacuum, in its lowest form found. Molecules are chosen to fill series, and some have never been made.", "series": ["The ions of MMe3(Me-amd), in the gas", "The ions of Si(Me-amd)X3, in the gas", "The ions of SiMe3X, in the gas"], "method": {"structure": "The lowest form found of the neutral, a singlet, from starts that the learned potential OrbMol-v2 proposed. It was relaxed in ωB97X-D3(BJ), in PySCF.", "cross_section": "The binary-encounter-Bethe (BEB) model of Kim and Rudd (Phys. Rev. A 50, 3954), a formula with no fitted constant, on the binding and kinetic energies of Hartree–Fock orbitals from PySCF 2.15.1. Those are in def2-TZVP. The level with the largest share (99%) of the orbital that ωB97X-D3(BJ)'s ion lacks is moved to ωB97M-V's vertical ionisation energy, as is any that lies above that, and the others keep Hartree–Fock's energies, which are often too deep. The rates depend strongly on those levels, so they're rougher than the peak. It's the total over all the ions that a collision gives, but leaves out excitation followed by autoionisation. Orbitals of like energies are listed together. Atoms beyond Ne have that basis uncontracted, and SBKJC core potentials, after Huo and Kim (Chem. Phys. Lett. 319, 576). Ionisation from those cores is left out.", "on_G₀W₀'s_levels": "The same sum, on ωB97X-D3(BJ)'s orbitals in that basis, with their binding energies from PySCF's G₀W₀ (density-fitted, by analytic continuation), and with no level moved. Each estimates a band of the photoelectron spectrum, without spin–orbit coupling, though beyond about 20 eV a real band often breaks up into satellites. Levels that DFT puts deeper than 40 eV only keep DFT's energies, and are marked so. A level's make-up is Löwdin's, in the free atoms' orbitals.", "dipole_and_polarisability": "ωB97M-V without its VV10 term, in PySCF, with all electrons in x2c-TZVPPall and diffuse functions. The polarisability is the electronic part alone, from the dipole in small static fields."}, "checks_against_measurements": ["On 13 measured peak cross sections of main-group molecules (etchants, CO2 and halides of Si, Ga, Ge and Sn), BEB on Hartree–Fock's levels is off by a mean of 1.54 Å² (20.6%), and it misses the limits that were set beforehand (20% in values, 50% in their differences, and 85% of those with the right sign). Its mean signed error is -9.8%, and its largest is 3.71 Å². Its differences between related molecules are 38% off, and 10 of the 11 that are clearly not zero have the right sign. On those 13, BEB on G₀W₀'s levels is off by 22.7%, and misses the limits too. On 7 more (alcohols, oxides of nitrogen and C2H2), which are too few to judge, the two are off by 12.5% and 20.6%, or 16.1% and 19.5% with a rough value for SiMe4.", "The rates, and the cross sections away from the peak, aren't checked.", "On 240 measured photoelectron bands up to 20 eV, of 50 small closed-shell molecules with no metal (matched in order), G₀W₀ is off by a mean of 0.24 eV (1.6%) and at most 1.0 eV, which passes the limit of 3% that was set beforehand. On 58 measured first bands of closed shells, many with heavy atoms, G₀W₀ is off by a mean of 0.15 eV (1.3%) and at most 0.5 eV, which passes the limit of 3% that was set beforehand. Radicals' aren't checked.", "On 16 measured polarisabilities (of hydrides, halides, three metallocenes and OsO4), ωB97M-V is off by a mean of 0.31 Å³ (3.6%), which passes the limit of 6% that was set beforehand, as do its trends. It had no case like this one, so this counts as unchecked."], "vertical_ionisation_energy_eV": {"ωB97M-V": 7.8, "PBE0-D3(BJ)": 7.61, "r²SCAN-D4": 7.51, "B2GP-PLYP-D3(BJ)": 7.87}, "Hartree–Fock_orbitals_[binding_eV,kinetic_eV,electrons]": [[8.9, 43.5, 2, "moved to the ionisation energy"], [10.4, 46.4, 2], [11.2, 29.9, 4], [12.7, 32.7, 2], [13.0, 36.9, 2], [14.0, 27.7, 4], [14.3, 25.5, 2], [14.4, 30.7, 2], [14.8, 26.1, 6], [15.0, 33.8, 2], [15.2, 26.8, 2], [15.8, 26.7, 4], [16.2, 27.9, 2], [17.1, 25.8, 2], [17.9, 34.7, 4], [20.1, 37.0, 2], [24.0, 41.0, 2], [24.6, 33.2, 4], [25.9, 33.2, 4], [27.1, 37.4, 2], [31.5, 49.9, 2], [34.3, 48.3, 2], [305.5, 435.9, 14], [422.6, 601.8, 4]], "BEB_cross_section_Å²": {"8 eV": 0.0364, "10 eV": 0.434, "12 eV": 1.11, "15 eV": 3.01, "20 eV": 8.69, "30 eV": 17.2, "50 eV": 24.4, "70 eV": 25.9, "100 eV": 25.3, "200 eV": 20.0, "500 eV": 11.7, "1000 eV": 7.08}, "its_peak": {"eV": 74, "Å²": 26.0}, "BEB_rate_coefficient_for_Maxwellian_electrons_m³_per_s": {"kT = 2 eV": {"value": 7e-16, "with_the_methods'_highest_and_lowest_ionisation_energies": [6.9e-16, 8e-16]}, "kT = 3 eV": {"value": 5e-15, "with_the_methods'_highest_and_lowest_ionisation_energies": [5e-15, 5.4e-15]}, "kT = 5 eV": {"value": 3.2e-14, "with_the_methods'_highest_and_lowest_ionisation_energies": [3.2e-14, 3.3e-14]}, "kT = 10 eV": {"value": 1.7e-13, "with_the_methods'_highest_and_lowest_ionisation_energies": [1.7e-13, 1.7e-13]}}, "on_G₀W₀'s_levels": {"G₀W₀_levels_[binding_eV,kinetic_eV,electrons,make-up]": [[8.1, 45.5, 2, "78% N 2p"], [9.0, 48.0, 2, "62% N 2p"], [10.5, 30.5, 4, "66% C 2p"], [11.7, 33.4, 2, "43% C 2p, 30% N 2p"], [11.9, 38.2, 2, "39% C 2p, 32% N 2p"], [13.2, 28.7, 4, "58% C 2p, 38% H 1s"], [13.5, 26.0, 2, "58% C 2p, 37% H 1s"], [13.6, 29.8, 4, "57% C 2p, 32% H 1s"], [13.9, 30.3, 4, "55% C 2p, 30% H 1s"], [14.2, 26.3, 4, "58% C 2p, 35% H 1s"], [14.8, 27.6, 6, "59% C 2p, 24% H 1s"], [15.7, 26.1, 2, "55% C 2p, 21% H 1s"], [16.1, 32.6, 2, "53% C 2p, 21% N 2p"], [16.4, 37.6, 2, "41% C 2p, 29% N 2p"], [18.0, 36.5, 2, "31% N 2p, 29% C 2p"], [21.2, 42.5, 2, "33% C 2s, 31% H 1s"], [21.7, 34.1, 4, "51% C 2s, 37% H 1s"], [22.8, 34.0, 4, "44% C 2s, 30% H 1s"], [23.6, 38.0, 2, "48% C 2s, 25% H 1s"], [26.7, 50.4, 2, "43% N 2s, 24% C 2p"], [28.9, 48.8, 2, "42% N 2s, 32% C 2s"], [279.5, 435.5, 14, "99% C 1s", "DFT's"], [391.4, 601.3, 4, "100% N 1s", "DFT's"]], "BEB_cross_section_Å²": {"10 eV": 0.449, "12 eV": 1.45, "15 eV": 4.24, "20 eV": 11.0, "30 eV": 20.5, "50 eV": 28.0, "70 eV": 29.4, "100 eV": 28.4, "200 eV": 22.2, "500 eV": 12.9, "1000 eV": 7.77}, "its_peak": {"eV": 72, "Å²": 29.4}, "BEB_rate_coefficient_for_Maxwellian_electrons_m³_per_s": {"kT = 2 eV": 8.6e-16, "kT = 3 eV": 6.4e-15, "kT = 5 eV": 4e-14, "kT = 10 eV": 2.1e-13}, "agreement": "Its first level, at 8.13 eV, is 4% above ωB97M-V's vertical ionisation energy. Its peak is 13% above that on Hartree–Fock's levels, and its rate at kT = 3 eV is 27% above theirs."}, "in_ωB97M-V": {"dipole_moment_D": 2.25, "mean_polarisability_Å³": 19.3}, "atoms_in_ωB97X-D3(BJ)_Å": "Si 0.000 0.000 0.000; C -0.327 -0.961 1.568; H -0.592 -2.004 1.351; H -1.152 -0.504 2.139; H 0.570 -0.947 2.208; C 0.643 1.687 0.526; H -0.061 2.232 1.176; H 0.900 2.334 -0.328; H 1.567 1.531 1.106; C 1.339 -0.783 -1.041; H 1.107 -1.830 -1.273; H 1.464 -0.235 -1.989; H 2.301 -0.743 -0.503; C -2.031 1.636 -1.168; N -1.485 0.310 -0.927; C -2.140 -0.807 -1.424; C -3.407 -0.579 -2.218; N -1.610 -1.942 -1.169; C -2.207 -3.173 -1.645; H -1.377 2.390 -0.717; H -2.105 1.870 -2.244; H -3.033 1.765 -0.724; H -4.154 -0.042 -1.614; H -3.846 -1.526 -2.549; H -3.202 0.037 -3.106; H -3.227 -3.336 -1.250; H -1.591 -4.022 -1.310; H -2.261 -3.225 -2.748", "run_times": ["ωB97X-D3(BJ) relaxations of a neutral species, with its vibrations, and its single points in four functionals and with spin–orbit coupling, and its ions at that structure, its Hartree–Fock orbitals and its dipole in small fields, in PySCF (28 atoms): 1,137 s on 16 vCPUs (AMD EPYC).", "ωB97X-D3(BJ) single points of a neutral and its cation, with the neutral's Hartree–Fock orbitals and G0W0 levels, in PySCF (28 atoms): 258 s on 16 vCPUs (Intel Xeon)."]}